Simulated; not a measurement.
{"formula": "BiPd2O4", "space_group": "P-1", "property": "Seebeck coefficient against doping and temperature", "of": {"carriers": "holes"}, "method": {"name": "Boltzmann equation at a constant relaxation time, on r²SCAN's bands with spin–orbit coupling", "program": "The DFT code and BoltzTraP2 26.3.1", "known_error": "In our tests on six undoped semimetals at 300 K, it had the wrong sign in four, and missed the measured coefficients by 9 to 177 μV/K. In later tests with the DFT code on ScAs and WSi₂, whose bands overlap by over 1 eV, it had the right signs, and missed their small coefficients by up to 7 μV/K. Our only test on a doped crystal whose bands overlap by over 0.1 eV in r²SCAN was Cu₃SbSe₄, which is really a semiconductor, and there it missed measured coefficients by up to 340 μV/K."}, "notes": ["BoltzTraP2 interpolated the bands from 658 k-points that symmetry leaves distinct, and misses further points near the edges by about 3 meV.", "Each mass is that of one parabolic band with as many holes and the same conductivity or Seebeck coefficient. Those are of the holes alone, and count the undoped crystal's own among them.", "While one sign of carrier conducts, the coefficient depends on how the relaxation time changes with energy, and not on its length. The second set of values has scattering in proportion to the density of states, which in doped crystals missed measurements by more, nearly always falling short, and sometimes had the wrong sign. Among undoped semimetals it had the measured sign in CoSi, NbP, NbAs, TaAs and ScAs, but on r²SCAN's bands not in Fe₂VAl.", "Doping only moves the Fermi level in the static crystal's bands, which is crude at 10²¹ per cm³. Phonon drag and polarons are left out, and whether the crystal can be so doped or so heated isn't calculated."], "caution": "Some of these results are doubtful; see the notes after them.", "values": {"seebeck_coefficient_microvolt_per_K": null}, "structure": {"cell": {"a": 5.735, "b": 6.07, "c": 6.44, "alpha": 114.6, "beta": 95.96, "gamma": 111.5}, "sites": [["Bi", "2i", 0.3594, 0.7409, 0.6488], ["Pd", "1a", 0, 0, 0], ["Pd", "1b", 0, 0, 0.5], ["Pd", "1c", 0, 0.5, 0], ["Pd", "1e", 0.5, 0.5, 0], ["O", "2i", 0.0172, 0.3676, 0.2445], ["O", "2i", 0.141, 0.8962, 0.2273], ["O", "2i", 0.3355, 0.3615, 0.6462], ["O", "2i", 0.3746, 0.1456, 0.9916]], "relaxed_in": "r²SCAN", "starting_structure": "a calculated one from the Materials Project"}, "ground_state": {"method": "r²SCAN", "program": "dft", "energy_above_hull_meV_per_atom": 0, "magnetic_order": "none"}, "notes_on_the_results": {"notes": ["The interpolation puts a band edge 50 meV beyond every calculated level, which is more than our check allows. So the figures are only a guide, and aren't counted as this crystal's values.", "The undoped crystal's own electrons and holes change the coefficient by 10 μV/K or more up to 10²¹ per cm³ at 300 K, up to 10²¹ at 600 K and up to 10²¹ at 900 K, and the second set's often at heavier doping and lower temperature too. Those values hang on the overlap, and on giving electrons and holes the same relaxation time. r²SCAN can close a real gap. HSE06 gives these bands a gap of 0.51 eV.", "The bands have an overlap of 0.13 eV, against an overlap of 0.12 eV without spin–orbit coupling. A narrow gap or an overlap can change much with the method, and these results with it.", "Within 0.3 eV of their top, the valence bands have maxima at the zone-boundary point k = (0, 0.5, 0) (one valley). Here k is in the reciprocal axes of the conventional cell. Valleys with a barrier of under 15 meV between them count as one.", "If the real crystal has a gap, even HSE06 may leave it too narrow or closed, since the structure was relaxed without one, which can move the bonds that set it.", "The undoped values hang on the overlap, and the coefficient above all on the assumption that electrons and holes have the same relaxation time.", "The values without an axis are for grains of all orientations side by side. In so low a symmetry the axes are the conductivity's principal ones, which are found anew at each doping and temperature. It can conduct under 5% as well along the third as it does at best, so the coefficient there is of little use, and a few carriers of the other sign can set it.", "The highest power factor is sought among the dopings of 10¹⁷ to 10²¹ per cm³ that give the coefficient the carriers' own sign, and leave the Fermi level within 0.5 eV of the overlap. At 300, 600 and 900 K it is still rising at one of those limits. At 300, 600 and 900 K its coefficient is under 100 μV/K in size, so the carriers' own conduction of heat would leave a poor thermoelectric."]}, "run_times": {"this_property": ["r²SCAN+SOC single point with band energies, 5 runs (14 atoms, 294 k-points): from 57 s (bands at 122 k-points) to 2.2 min (bands at 153 k-points) on 16 vCPUs, summing to 7.3 min.", "BoltzTraP2, band interpolation and Boltzmann transport (14 atoms, 7 bands, 658 irreducible k-points): 10 s on 4 vCPUs (Intel Xeon).", "BoltzTraP2, band interpolation and search for valleys (14 atoms, 7 bands, 658 irreducible k-points): 7 s on 4 vCPUs (Intel Xeon).", "Together these used 2.0 vCPU-hours."]}}